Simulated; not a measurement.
{"formula": "TbCo2Si2", "space_group": "I4/mmm", "property": "plasma frequency and Fermi velocity", "method": {"name": "r²SCAN", "program": "Our DFT code and BoltzTraP2 26.3.1", "known_error": "In our tests on 28 metals, its plasma frequencies missed the measured ones by 13% in the median and were mostly too high, most of all in the magnets Fe and FeSn, at 1.7 and 2.6 times the measured."}, "notes": ["BoltzTraP2 interpolated the bands from 625 irreducible k-points. The sums over the Fermi surface are at 300 K, without spin–orbit coupling. The plasma frequency is Drude's, unscreened. All electrons are taken to have one mean free path λ, which isn't calculated. Correlations that make electrons heavier are left out.", "The remaining notes are on the crystal's structure and ground state.", "Tb is calculated as trivalent, with its 4f electrons held in the core, so their moment and levels are left out. Its PAW file is pslibrary's, regenerated with an added f projector that was set by agreement with VASP."], "structure": {"cell": {"a": 3.855, "c": 9.74}, "sites": [["Tb", "2a", 0, 0, 0], ["Co", "4d", 0, 0.5, 0.25], ["Si", "4e", 0, 0, 0.3701]], "relaxed_in": "r²SCAN", "starting_structure": "a measured one from the Crystallography Open Database"}, "values": {"plasma_frequency_eV": 4.07, "rms_fermi_velocity_1e5_m_per_s": 4.62, "resistivity_times_mean_free_path_1e-16_ohm_m2": 14.9, "lowest_plasma_frequency_eV": 3.46, "highest_plasma_frequency_eV": 5.08, "resistivity_times_mean_free_path_along_best_axis_1e-16_ohm_m2": 10.9, "resistivity_times_mean_free_path_along_worst_axis_1e-16_ohm_m2": 18.3}, "ground_state": {"method": "r²SCAN", "program": "our DFT code", "energy_above_hull_meV_per_atom": 0, "magnetic_order_without_4f_moments": "none"}, "notes_on_the_results": {"notes": ["The plasma frequency is 3.46 eV in the ab plane and 5.08 along c, with a root mean square of 4.07.", "The resistivity times λ is 18.3 × 10⁻¹⁶ Ω m² in the ab plane and 10.9 along c, with a harmonic mean of 14.9."]}, "run_times": {"this_property": ["Our DFT code, r²SCAN single point with band energies, 4 runs (5 atoms, 576 k-points): from 7 s (bands at 100 k-points) to 10 s (bands at 320 k-points) on 4 vCPUs (AMD EPYC), summing to 36 s.", "Our DFT code, r²SCAN single point with band energies (5 atoms, 576 k-points, bands at 625 k-points): 6 s on 16 vCPUs (AMD EPYC).", "BoltzTraP2, band interpolation and Boltzmann transport, 3 runs (5 atoms, 6 bands): from 5 s (264 irreducible k-points) to 11 s (625 irreducible k-points) on 4 vCPUs (AMD EPYC), summing to 22 s.", "Together these used 5.5 vCPU-minutes."]}}